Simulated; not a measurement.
{"formula": "Y4Pd2In5", "space_group": "P2/m", "property": "plasma frequency and Fermi velocity", "method": {"name": "r²SCAN", "program": "The DFT code and BoltzTraP2 26.3.1", "known_error": "In our tests on 28 metals, its plasma frequencies missed the measured ones by 13% in the median and were mostly too high, most of all in the magnets Fe and FeSn, at 1.7 and 2.6 times the measured."}, "notes": ["BoltzTraP2 interpolated the bands from 4396 irreducible k-points. The sums over the Fermi surface are at 300 K, without spin–orbit coupling. The plasma frequency is Drude's, unscreened. All electrons are taken to have one mean free path λ, which isn't calculated. Correlations that make electrons heavier are left out."], "structure": {"cell": {"a": 7.672, "b": 3.604, "c": 9.72, "beta": 94.47}, "sites": [["Y", "2m", 0.2686, 0, 0.5586], ["Y", "2m", 0.3249, 0, 0.139], ["Pd", "2n", 0.4292, 0.5, 0.3621], ["In", "1b", 0, 0.5, 0], ["In", "2n", 0.0489, 0.5, 0.3167], ["In", "2n", 0.3233, 0.5, 0.8465]], "relaxed_in": "r²SCAN", "starting_structure": "a calculated one from the Alexandria database"}, "values": {"plasma_frequency_eV": 3.79, "rms_fermi_velocity_1e5_m_per_s": 4.91, "resistivity_times_mean_free_path_1e-16_ohm_m2": 18.6, "lowest_plasma_frequency_eV": 2.95, "highest_plasma_frequency_eV": 4.88, "resistivity_times_mean_free_path_along_best_axis_1e-16_ohm_m2": 11.6, "resistivity_times_mean_free_path_along_worst_axis_1e-16_ohm_m2": 28.4}, "ground_state": {"method": "r²SCAN", "program": "dft", "energy_above_hull_meV_per_atom": 67, "magnetic_order": "none"}, "notes_on_the_results": {"notes": ["The plasma frequency is 4.88 eV along b, 3.25 normal to the ab plane and 2.95 along a, with a root mean square of 3.79. On their own k-mesh, these sums have 0.55 states per eV and atom at the Fermi level.", "The resistivity times λ is 11.6 × 10⁻¹⁶ Ω m² along b, 24.9 at 12° from c and 28.4 at 12° from the normal to the bc plane, with a harmonic mean of 18.6."]}, "run_times": {"this_property": ["r²SCAN single point with band energies, 12 runs (11 atoms, 160 k-points): from 13 s (bands at 320 k-points) to 77 s (bands at 1,466 k-points) on 16 vCPUs, summing to 7.8 min.", "BoltzTraP2, band interpolation and Boltzmann transport, 4 runs (11 atoms, 8 bands): from 4 s (80 irreducible k-points) to 17 s (1,568 irreducible k-points) on 4 vCPUs (Intel Xeon), summing to 32 s.", "BoltzTraP2, band interpolation and Boltzmann transport (11 atoms, 8 bands, 4,396 irreducible k-points): 38 s on 32 vCPUs (AMD EPYC).", "Together these used 2.5 vCPU-hours."]}}